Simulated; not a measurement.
{"formula": "Zr2PdSb", "space_group": "P2_1/m", "property": "orbital make-up of the electronic states", "method": {"name": "r²SCAN, with Löwdin's projections of the states", "program": "our DFT code", "known_error": "In our tests on 61 crystals, our DFT code and VASP agreed within 0.05 eV on a centre and 1 point on a share nine times in ten, but another choice of orbitals often changes a share by 10 to 60% of itself, and typically moves a centre by 0.1 eV, or by 0.3 for an early metal's d and 0.7 for a metal's p."}, "notes": ["Our DFT code projects the states on free atoms' orbitals, made orthogonal by Löwdin's method, and our own script averages over energy, so counts and shares are approximate.", "A shell's centre is the mean energy of the middle 80% of its filled states, over all its element's atoms, and its marks are the means around their 10% and 90% points. Its count includes its share of the bonds, so a formally empty shell has one too.", "Energies are from the Fermi level, and states are counted down to −12 eV, or −17 for Zr 4d, Sb 5s and Sb 5p. A shell may have gaps between its marks, so its centre is a mean and needn't be a level. Weight in a distant band can pull a mark far out, and the centre too.", "Densities of states are of both spins, and are converged to about 5%, except beside narrow peaks and in dips. Those at the Fermi level are averaged over about 0.1 eV, so beside a steep edge they take in its tail.", "The rest of the states lies in shells that aren't named, such as most elements' outer s, or in no orbital, as between the atoms. Most metals' empty p shells aren't projected on, so their neighbours' counts and shares take in part of that weight.", "These states are calculated without spin–orbit coupling, which would split Sb 5p."], "structure": {"cell": {"a": 5.645, "b": 4.046, "c": 7.958, "beta": 111.11}, "sites": [["Zr", "2e", 0.1957, 0.25, 0.4321], ["Zr", "2e", 0.2227, 0.25, 0.9203], ["Pd", "2e", 0.6773, 0.25, 0.3099], ["Sb", "2e", 0.6696, 0.25, 0.795]], "relaxed_in": "r²SCAN", "starting_structure": "a calculated one from the Alexandria database"}, "values": {"filled_shells": {"Zr 4d": {"electrons_per_atom": 3.1, "centre_eV": -2.04, "lower_mark_eV": -5.3, "upper_mark_eV": -0.3}, "Pd 4d": {"electrons_per_atom": 9.1, "centre_eV": -3.94, "lower_mark_eV": -4.9, "upper_mark_eV": -2.5}, "Sb 5s": {"electrons_per_atom": 1.5, "centre_eV": -10.43, "lower_mark_eV": -11.0, "upper_mark_eV": -6.4}, "Sb 5p": {"electrons_per_atom": 3.7, "centre_eV": -3.71, "lower_mark_eV": -5.6, "upper_mark_eV": -1.4}}, "states_at_the_fermi_level_per_eV_per_atom": 0.65, "mean_states_per_eV_per_atom_in_ranges_from_the_fermi_level": {"−1.5 to 0 eV": 0.67, "−0.3 to 0 eV": 0.65, "0 to 0.3 eV": 0.82, "0 to 1.5 eV": 0.64}, "shares_at_the_fermi_level_percent": {"Zr 4d": 78, "Pd 4d": 8, "Sb 5p": 3, "the rest": 9}, "states_at_the_fermi_level_per_eV_per_atom_of_its_element": {"Zr 4d": 1.02, "Pd 4d": 0.22, "Sb 5s": 0.01, "Sb 5p": 0.088}}, "ground_state": {"method": "r²SCAN", "program": "our DFT code", "energy_above_hull_meV_per_atom": 93, "magnetic_order": "none"}, "notes_on_the_results": {"notes": ["Within 1.5 eV of the Fermi level the density of states, per eV and atom and averaged over about 0.1 eV, is highest (1.05) at −0.45 eV. It stays above half of that from −0.93 to +0.83 eV. Within 1.5 eV of the Fermi level it is lowest (0.41) at −1.00 eV."]}, "run_times": {"this_property": ["Our DFT code, r²SCAN single point with density of states (8 atoms, 315 k-points, 1,872-point k-mesh for the density of states): 62 s on 16 vCPUs (Intel Xeon)."]}}